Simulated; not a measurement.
{"material": "amorphous Al₈₅La₁₅ oxide", "family": "amorphous high-κ oxides", "design": {"base": "Al", "second": "La", "second_percent": 15, "third": null, "third_percent": 0, "fourth": null, "fourth_percent": 0, "nitrogen": 0}, "nominal_atomic_percent": {"Al": 34.0, "La": 6.0, "O": 60.0}, "method": "One cell of this glass, which learned potentials quenched from the melt and DFT then relaxed. One cell's values scatter about the glass's. Springs kept the hot anions from pairing. So fast a quench leaves more disorder than a real glass has, and the composition may really crystallise or unmix. VASP then calculated the cells in r²SCAN+rVV10 at one k-point, without spin. A cell counts as relaxed if no force is over 0.15 eV/Å. A learned potential proposes how the ions follow a strain or a field, and directions in which it slides are pinned. That can leave one cell's modulus a fifth too high. The moduli are Voigt's averages, an upper bound. Neighbours are counted within 1.32 times the cation's usual distance to its three nearest anions, and their means are over the cations. The mean bond length averages each kind of bond's median. The formation energy is from the elements' crystals and molecules, whose runs had their own cutoff and k-meshes, with no correction. ε∞ and the Born charges are plain r²SCAN's. The spectrum is VASP's r²SCAN+U, with a U of 3 eV on La's 4f shell, in Dudarev's form. It is of independent electrons on a 2×2×2 mesh, with the empty bands raised by HSE06's shift from r²SCAN+U's levels. Tauc's line is fitted where α is 30,000 to 200,000 per cm, and no gap is given where it ends well below the cells' lowest transitions. The index is at 633 nm, from ε∞ in a finite field, with that spectrum's dispersion.", "check_against_measurements": {"summary": "Against measurements on dense films and bulk glasses of oxides and oxynitrides, this method's mean error, and its root-mean-square error in a change, were: density 1% low and 5% (45 cases); Young's modulus 18% low and 21% (29 cases); index 1% high and 3% (34 cases); dielectric constant κ 3% low and 37% (76 cases); Tauc gap 13% low and 23% (31 cases, and 1 with no value). Over amorphous materials of all sorts, they were 1% high and 2% for 50 bond lengths, and 1% high and 13% for 53 coordination numbers. No formation energy or thermal conductivity was compared. Those cases had no U on La, so the Tauc gap and the index with it haven't been compared with measurements.", "properties": {"density": {"bar": "met", "least_change_taken_as_resolved": "12%"}, "Young's modulus": {"bar": "missed, with an error in a change of 21% (23% among films), against a bar of 11% and 64% for predicting no change", "least_change_taken_as_resolved": "26%"}, "refractive index": {"bar": "missed, with an error in a change of 4.1% among films, against a bar of 3.5% and 19% for predicting no change", "least_change_taken_as_resolved": "7%"}, "dielectric constant κ": {"bar": "missed, with an error in a change of 37% (45% among films), against a bar of 15% and 90% for predicting no change", "least_change_taken_as_resolved": "57%"}, "Tauc gap": {"bar": "missed, with an error in a change of 23%, against a bar of 9% and 39% for predicting no change", "least_change_taken_as_resolved": "26%"}, "mean bond length": {"bar": "missed, with an error in a change of 2.7% among films, against a bar of 2% and 22% for predicting no change", "least_change_taken_as_resolved": "4%"}, "mean coordination number": {"bar": "missed, with an error in a change of 13% (15% among films), against a bar of 10% and 69% for predicting no change", "least_change_taken_as_resolved": "17%"}}}, "atoms_in_the_cell": {"Al": 34, "La": 6, "O": 60}, "density_g_per_cm3": 3.896, "youngs_modulus_gpa": 129.522, "mean_coordination": 4.85, "mean_bond_length_angstrom": 1.96, "formation_energy_ev_per_atom": -3.322, "static_dielectric_constant": 11.757, "refractive_index": 1.762, "tauc_gap_ev": 5.773, "bulk_modulus_gpa": 114.719, "shear_modulus_gpa": 49.367, "electronic_dielectric_constant": 3.051, "hse06_gap_between_levels_at_gamma_ev": 5.25, "failures": [], "structure_from_the_learned_potential": {"cubic_cell_side_angstrom": 10.496, "positions_angstrom": {"Al": [[3.974, 1.876, 2.408], [0.851, 3.353, 10.198], [5.588, 1.544, 9.555], [4.972, 7.802, 1.926], [5.427, 4.188, 7.768], [8.993, 9.202, 2.989], [8.574, 9.415, 6.088], [5.62, 4.784, 1.882], [3.782, 3.924, 10.334], [9.083, 6.716, 8.673], [7.016, 5.189, 4.106], [1.552, 4.074, 2.33], [2.909, 2.591, 7.751], [10.078, 1.033, 1.196], [0.412, 9.798, 9.143], [3.722, 0.701, 5.361], [10.24, 7.234, 5.392], [0.903, 10.043, 6.111], [4.513, 3.626, 4.774], [9.146, 4.509, 6.26], [6.999, 6.784, 6.993], [5.721, 6.738, 9.529], [3.103, 8.487, 10.136], [6.401, 10.485, 3.606], [2.651, 7.671, 6.31], [0.202, 2.176, 7.713], [3.21, 6.106, 3.628], [1.788, 5.901, 8.701], [4.839, 9.153, 7.779], [6.053, 8.293, 4.909], [2.461, 1.099, 0.136], [1.478, 4.287, 5.363], [7.729, 6.877, 1.244], [7.087, 1.597, 1.701]], "La": [[1.936, 9.31, 3.041], [0.322, 6.631, 0.831], [7.787, 9.575, 9.773], [6.633, 1.454, 6.567], [9.464, 2.025, 4.143], [8.111, 3.701, 10.215]], "O": [[1.991, 7.245, 9.815], [4.569, 8.107, 9.221], [10.15, 7.967, 3.791], [3.304, 3.531, 1.77], [5.592, 8.71, 3.242], [8.032, 10.311, 7.461], [7.296, 1.437, 4.407], [2.072, 9.946, 9.926], [3.922, 1.537, 6.862], [8.345, 4.303, 4.725], [3.135, 4.755, 4.814], [5.559, 3.66, 6.143], [5.096, 5.198, 0.075], [2.534, 6.177, 7.178], [9.451, 2.767, 6.551], [0.969, 8.271, 6.169], [3.295, 9.14, 7.013], [7.715, 10.374, 2.31], [5.629, 4.198, 3.601], [5.499, 0.095, 8.561], [6.591, 6.543, 5.15], [9.997, 2.919, 9.156], [3.103, 7.563, 4.58], [7.209, 5.7, 2.39], [9.864, 10.365, 5.325], [7.01, 1.171, 10.468], [1.052, 1.99, 0.889], [6.424, 3.297, 1.286], [5.693, 5.863, 7.958], [1.869, 2.069, 9.075], [0.064, 5.734, 8.844], [7.336, 7.456, 8.731], [8.842, 7.677, 6.439], [8.87, 8.115, 1.549], [4.093, 2.02, 10.379], [0.216, 4.324, 1.123], [8.267, 5.432, 7.469], [9.841, 0.175, 10.217], [0.979, 3.43, 3.874], [2.151, 4.6, 9.972], [3.467, 8.431, 1.342], [3.897, 3.822, 8.474], [0.128, 5.472, 5.688], [10.356, 10.417, 2.549], [3.834, 2.104, 4.202], [5.242, 10.335, 5.09], [1.536, 3.14, 6.755], [0.555, 0.346, 7.654], [6.213, 7.571, 0.65], [8.834, 2.193, 1.691], [5.532, 1.08, 2.424], [5.945, 8.308, 6.686], [6.352, 2.91, 8.625], [4.57, 6.197, 2.522], [9.914, 8.33, 9.106], [7.628, 9.192, 4.572], [8.547, 6.029, 10.433], [2.9, 0.609, 1.844], [2.12, 0.102, 4.978], [1.8, 5.833, 2.624]]}}, "structure_relaxed_by_dft": {"cubic_cell_side_angstrom": 10.493, "positions_angstrom": {"Al": [[3.98, 1.879, 2.408], [0.839, 3.365, 10.178], [5.587, 1.547, 9.551], [4.965, 7.795, 1.931], [5.427, 4.192, 7.768], [8.999, 9.206, 2.988], [8.579, 9.411, 6.079], [5.599, 4.778, 1.885], [3.784, 3.93, 10.33], [9.086, 6.701, 8.68], [7.007, 5.188, 4.107], [1.546, 4.052, 2.316], [2.908, 2.594, 7.751], [10.085, 1.045, 1.184], [0.419, 9.785, 9.133], [3.73, 0.698, 5.372], [10.244, 7.221, 5.377], [0.909, 10.036, 6.111], [4.513, 3.621, 4.782], [9.148, 4.503, 6.258], [7.007, 6.786, 6.988], [5.721, 6.742, 9.524], [3.1, 8.495, 10.14], [6.402, 10.472, 3.606], [2.654, 7.672, 6.314], [0.201, 2.163, 7.716], [3.197, 6.099, 3.63], [1.792, 5.908, 8.718], [4.835, 9.157, 7.778], [6.047, 8.299, 4.917], [2.46, 1.11, 0.129], [1.475, 4.266, 5.35], [7.713, 6.88, 1.248], [7.079, 1.584, 1.701]], "La": [[1.938, 9.332, 3.051], [0.309, 6.613, 0.854], [7.794, 9.571, 9.764], [6.641, 1.455, 6.571], [9.45, 2.025, 4.126], [8.105, 3.706, 10.24]], "O": [[1.978, 7.255, 9.834], [4.562, 8.11, 9.218], [10.164, 7.97, 3.777], [3.314, 3.531, 1.768], [5.602, 8.699, 3.242], [8.041, 10.31, 7.454], [7.284, 1.441, 4.4], [2.076, 9.953, 9.92], [3.933, 1.551, 6.863], [8.35, 4.311, 4.718], [3.13, 4.744, 4.814], [5.572, 3.668, 6.141], [5.103, 5.202, 0.074], [2.554, 6.195, 7.206], [9.452, 2.759, 6.537], [0.969, 8.263, 6.165], [3.294, 9.152, 7.002], [7.724, 10.38, 2.315], [5.62, 4.201, 3.603], [5.503, 0.095, 8.56], [6.587, 6.548, 5.147], [9.973, 2.908, 9.152], [3.095, 7.559, 4.582], [7.192, 5.699, 2.389], [9.87, 10.361, 5.314], [7.008, 1.166, 10.465], [1.057, 2.009, 0.889], [6.398, 3.28, 1.295], [5.699, 5.868, 7.954], [1.853, 2.083, 9.066], [0.069, 5.72, 8.859], [7.345, 7.45, 8.731], [8.838, 7.67, 6.414], [8.858, 8.114, 1.554], [4.084, 2.017, 10.361], [0.198, 4.318, 1.118], [8.274, 5.434, 7.465], [9.855, 0.174, 10.211], [0.974, 3.409, 3.864], [2.15, 4.603, 9.982], [3.457, 8.432, 1.351], [3.898, 3.824, 8.475], [0.136, 5.46, 5.678], [10.362, 10.419, 2.532], [3.85, 2.095, 4.204], [5.244, 10.32, 5.091], [1.535, 3.129, 6.747], [0.557, 0.337, 7.651], [6.203, 7.578, 0.648], [8.829, 2.191, 1.683], [5.525, 1.053, 2.416], [5.952, 8.313, 6.695], [6.35, 2.915, 8.629], [4.551, 6.191, 2.516], [9.913, 8.32, 9.093], [7.626, 9.198, 4.568], [8.537, 6.028, 10.44], [2.894, 0.622, 1.842], [2.125, 0.113, 4.983], [1.788, 5.81, 2.633]]}}, "run_times": ["melt and quench on the learned potential PET-MAD-S 1.6 (with VASP's single points, to correct its pressure), 6 runs (100 atoms): 4,540 to 6,513 s each on 4 vCPUs (AMD EPYC).", "r²SCAN+rVV10 relaxation in VASP, 6 runs (100 atoms): 309 to 409 s each on 16 vCPUs (AMD EPYC).", "r²SCAN response to a field in VASP, 4 runs (100 atoms): 973 to 1,823 s each on 16 vCPUs (AMD EPYC, Intel Xeon).", "r²SCAN+rVV10 force constants in VASP, 4 runs (100 atoms): 557 to 978 s each on 16 vCPUs (AMD EPYC).", "r²SCAN+rVV10 elastic constants in VASP, 6 runs (100 atoms): 848 to 1,261 s each on 16 vCPUs (AMD EPYC).", "HSE06 levels in VASP, 4 runs (100 atoms): 138 to 303 s each on 16 vCPUs (AMD EPYC).", "r²SCAN+U levels in VASP, 4 runs (100 atoms): 118 to 173 s each on 4 vCPUs (AMD EPYC).", "r²SCAN+U optical spectrum in VASP, 4 runs (100 atoms): 410 to 778 s each on 16 vCPUs (AMD EPYC, Intel Xeon)."]}